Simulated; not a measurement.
{"formula": "LiLa2NbO6", "space_group": "P2_1/c", "property": "Seebeck coefficient against doping and temperature", "of": {"carriers": "holes"}, "method": {"name": "Boltzmann equation at a constant relaxation time, on r²SCAN's bands with spin–orbit coupling", "program": "The DFT code and BoltzTraP2 26.3.1", "known_error": "In our only tests with gaps over 1 eV in r²SCAN, on three oxides and TiCoSb, whose gaps reach 2.2 eV, it fell short of all 14 measured coefficients, typically by a third."}, "notes": ["BoltzTraP2 interpolated the bands from 225 k-points that symmetry leaves distinct, and misses further points near the edges by about 2 meV.", "Each mass is that of one parabolic band with as many holes and the same conductivity or Seebeck coefficient.", "The values without an axis are for grains of all orientations side by side. In so low a symmetry the axes are the conductivity's principal ones, which are found anew at each doping and temperature.", "While one sign of carrier conducts, the coefficient depends on how the relaxation time changes with energy, and not on its length. The second set of values has scattering in proportion to the density of states, which in doped crystals missed measurements by more, nearly always falling short, and sometimes had the wrong sign.", "Doping only moves the Fermi level in the static crystal's bands, which is crude at 10²¹ per cm³. Phonon drag and polarons are left out, and whether the crystal can be so doped or so heated isn't calculated.", "The remaining notes are on the crystal's structure and ground state.", "In a wide-gap oxide of Ti, V, Nb, Ta, Mo or W, the gap in r²SCAN is typically 0 to 15% below the measured edge of absorption, by our tests."], "caution": "Some of these results are doubtful; see the notes after them.", "structure": {"cell": {"a": 5.62, "b": 5.776, "c": 9.712, "beta": 125.07}, "sites": [["Li", "2a", 0, 0, 0], ["La", "4e", 0.238, 0.0509, 0.7482], ["Nb", "2d", 0.5, 0, 0.5], ["O", "4e", 0.1677, 0.1901, 0.454], ["O", "4e", 0.2603, 0.7156, 0.4482], ["O", "4e", 0.3531, 0.0311, 0.2596]], "relaxed_in": "r²SCAN", "starting_structure": "a calculated one from the Open Quantum Materials Database"}, "values": {"net_doping_per_cm3": [1e+18, 1e+19, 1e+20, 1e+21], "seebeck_coefficient_microvolt_per_K": {"300 K": [780, 582, 384, 187], "600 K": [832, 634, 436, 236], "900 K": [869, 671, 473, 275]}, "seebeck_coefficient_with_scattering_by_density_of_states_microvolt_per_K": {"300 K": [732, 534, 336, 147], "600 K": [808, 610, 412, 215], "900 K": [855, 656, 458, 261]}, "seebeck_coefficient_by_axis_microvolt_per_K": {"best conducting": {"300 K": [776, 577, 379, 182], "600 K": [825, 627, 428, 229], "900 K": [860, 662, 463, 265]}, "second": {"300 K": [788, 590, 392, 197], "600 K": [839, 641, 443, 244], "900 K": [874, 676, 478, 280]}, "third": {"300 K": [780, 582, 383, 185], "600 K": [835, 637, 438, 240], "900 K": [879, 681, 482, 285]}}, "conductivity_over_relaxation_time_1e18_per_ohm_m_s": {"300 K": [0.0063, 0.063, 0.62, 5.7], "600 K": [0.0037, 0.037, 0.37, 3.5], "900 K": [0.0027, 0.027, 0.26, 2.5]}, "conductivity_over_relaxation_time_by_axis_1e18_per_ohm_m_s": {"best conducting": {"300 K": [0.0087, 0.087, 0.86, 7.8], "600 K": [0.0049, 0.049, 0.49, 4.5], "900 K": [0.0034, 0.034, 0.33, 3.2]}, "second": {"300 K": [0.0058, 0.057, 0.57, 5.3], "600 K": [0.0036, 0.036, 0.36, 3.4], "900 K": [0.0027, 0.027, 0.27, 2.5]}, "third": {"300 K": [0.0044, 0.044, 0.44, 4.0], "600 K": [0.0026, 0.026, 0.26, 2.5], "900 K": [0.0019, 0.019, 0.19, 1.8]}}, "fermi_level_below_the_valence_band_top_eV": {"300 K": [-0.18, -0.12, -0.06, 0.01], "600 K": [-0.42, -0.3, -0.18, -0.05], "900 K": [-0.67, -0.49, -0.31, -0.13]}, "conductivity_mass_in_electron_masses": {"300 K": [4.5, 4.5, 4.5, 4.9], "600 K": [7.5, 7.5, 7.6, 8.1], "900 K": [11, 11, 11, 11]}, "seebeck_mass_in_electron_masses": {"300 K": [9.2, 9.2, 9.2, 8.6], "600 K": [6.9, 6.9, 6.9, 6.5], "900 K": [6.1, 6.1, 6.1, 6.0]}, "highest_power_factor_over_relaxation_time_1e10_W_per_m_K2_s": {"300 K": 20, "600 K": 19, "900 K": 19}, "doping_at_that_power_factor_per_cm3": {"300 K": 1e+21, "600 K": 1e+21, "900 K": 1e+21}, "seebeck_coefficient_at_that_power_factor_microvolt_per_K": {"300 K": 187, "600 K": 236, "900 K": 275}, "gap_of_these_bands_eV": 3.95}, "ground_state": {"method": "r²SCAN", "program": "dft", "energy_above_hull_meV_per_atom": 5, "magnetic_order": "none"}, "notes_on_the_results": {"notes": ["The bands have a gap of 3.95 eV, against a gap of 3.95 eV without spin–orbit coupling. r²SCAN puts empty f bands too low and filled ones too high, so these results would be unreliable if the narrow f bands of La lay near a band edge, which this calculation doesn't tell.", "Within 0.3 eV of their top, the valence bands have maxima at the zone-boundary point k = (0, 0.5, 0) (one valley, shared by 2 bands), at the zone-boundary point k = (0.5, 0, 0) (one valley, 0.03 eV lower), at the zone-boundary point k = (0.5, 0, −0.5) (one valley, 0.04 eV lower), at a point near k = (0.47, 0, −0.24) (2 valleys, 0.15 eV lower) and further off at other points. Here k is in the reciprocal axes of the conventional cell. Valleys with a barrier of under 15 meV between them count as one.", "The highest power factor is sought among the dopings of 10¹⁷ to 10²¹ per cm³ that give the coefficient the carriers' own sign, and leave the Fermi level within 0.5 eV of the gap. At 300, 600 and 900 K it is still rising at one of those limits."]}, "run_times": {"this_property": ["r²SCAN+SOC single point with band energies, 2 runs (20 atoms, 36 k-points): 25 s (bands at 48 k-points) and 63 s (bands at 217 k-points) on 16 vCPUs (AMD EPYC).", "BoltzTraP2, band interpolation and Boltzmann transport (20 atoms, 21 bands, 225 irreducible k-points): 9 s on 4 vCPUs (AMD EPYC).", "BoltzTraP2, band interpolation and search for valleys (20 atoms, 21 bands, 225 irreducible k-points): 3 s on 4 vCPUs (AMD EPYC).", "Together these used 24 vCPU-minutes."]}}